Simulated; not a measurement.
{"formula": "Zn3Al24O40", "space_group": "Cm", "property": "orbital make-up of the electronic states", "method": {"name": "r²SCAN, with Löwdin's projections of the states", "program": "our DFT code", "known_error": "In our tests on 61 crystals, our DFT code and VASP agreed within 0.05 eV on a centre and 1 point on a share nine times in ten, but another choice of orbitals often changes a share by 10 to 60% of itself, and typically moves a centre by 0.1 eV, or by 0.3 for an early metal's d and 0.7 for a metal's p."}, "notes": ["Our DFT code projects the states on free atoms' orbitals, made orthogonal by Löwdin's method, and our own script averages over energy, so counts and shares are approximate.", "A shell's centre is the mean energy of the middle 80% of its filled states, over all its element's atoms, and its marks are the means around their 10% and 90% points. Its count includes its share of the bonds, so a formally empty shell has one too.", "What a shell has below the lowest energy that is counted, as in the 2s bands of N, O and F, is left out, so its count can be short.", "In our tests against measurement (in arXiv:1505.05245 and arXiv:2007.11150), r²SCAN put the d states of Zn and Cd 1.6 to 3.2 eV too high.", "Energies are from the Fermi level, and states are counted down to −12 eV, or −17 for Zn 3d. A shell may have gaps between its marks, so its centre is a mean and needn't be a level. Weight in a distant band can pull a mark far out, and the centre too.", "Densities of states are of both spins, and are converged to about 5%, except beside narrow peaks and in dips. Those at the Fermi level are averaged over about 0.1 eV, so beside a steep edge they take in its tail.", "The rest of the states lies in shells that aren't named, such as most elements' outer s, or in no orbital, as between the atoms. Most metals' empty p shells aren't projected on, so their neighbours' counts and shares take in part of that weight.", "The remaining notes are on the crystal's structure and ground state.", "r²SCAN can give a metal moments that are too large, or that the real one lacks, and can choose the wrong order."], "caution": "The crystal's structure or ground state is in some doubt; see the notes after the results.", "structure": {"cell": {"a": 9.741, "b": 5.664, "c": 23.031, "beta": 98.09}, "sites": [["Zn", "2a", 0.0005, 0, -0.0002], ["Zn", "2a", 0.1987, 0, 0.6039], ["Zn", "2a", 0.4011, 0, 0.1989], ["Al", "2a", 0.05, 0, 0.1443], ["Al", "2a", 0.1179, 0, 0.8685], ["Al", "2a", 0.1368, 0, 0.3785], ["Al", "2a", 0.2482, 0, 0.7448], ["Al", "2a", 0.3258, 0, 0.9746], ["Al", "2a", 0.4552, 0, 0.3487], ["Al", "2a", 0.5205, 0, 0.5755], ["Al", "2a", 0.5282, 0, 0.0763], ["Al", "2a", 0.6003, 0, 0.8017], ["Al", "2a", 0.65, 0, 0.9468], ["Al", "2a", 0.7276, 0, 0.6787], ["Al", "2a", 0.7944, 0, 0.4018], ["Al", "2a", 0.8548, 0, 0.5507], ["Al", "2a", 0.9242, 0, 0.2728], ["Al", "4b", 0.069, 0.2583, 0.4725], ["Al", "4b", 0.1771, 0.2539, 0.2721], ["Al", "4b", 0.2764, 0.2517, 0.0762], ["Al", "4b", 0.3755, 0.2579, 0.8686], ["Al", "4b", 0.4751, 0.253, 0.6787], ["O", "2a", 0.0709, 0, 0.7177], ["O", "2a", 0.0791, 0, 0.2277], ["O", "2a", 0.1539, 0, 0.5173], ["O", "2a", 0.196, 0, 0.0258], ["O", "2a", 0.2667, 0, 0.3239], ["O", "2a", 0.2758, 0, 0.8266], ["O", "2a", 0.3735, 0, 0.1168], ["O", "2a", 0.3947, 0, 0.6284], ["O", "2a", 0.4626, 0, 0.922], ["O", "2a", 0.4837, 0, 0.4255], ["O", "2a", 0.5733, 0, 0.7235], ["O", "2a", 0.5897, 0, 0.2335], ["O", "2a", 0.6671, 0, 0.5226], ["O", "2a", 0.677, 0, 0.0264], ["O", "2a", 0.7761, 0, 0.3229], ["O", "2a", 0.7761, 0, 0.8299], ["O", "2a", 0.8722, 0, 0.1163], ["O", "2a", 0.8756, 0, 0.6296], ["O", "2a", 0.9714, 0, 0.9133], ["O", "2a", 0.9808, 0, 0.4245], ["O", "4b", 0.0271, 0.2507, 0.8298], ["O", "4b", 0.033, 0.2291, 0.3227], ["O", "4b", 0.1158, 0.2837, 0.629], ["O", "4b", 0.1243, 0.2524, 0.1165], ["O", "4b", 0.2082, 0.2476, 0.4232], ["O", "4b", 0.2308, 0.2314, 0.9221], ["O", "4b", 0.323, 0.2522, 0.718], ["O", "4b", 0.3255, 0.2651, 0.2337], ["O", "4b", 0.4168, 0.2198, 0.0256], ["O", "4b", 0.4436, 0.2504, 0.5271]], "relaxed_in": "r²SCAN", "starting_structure": "a calculated one from the Materials Project"}, "values": {"filled_shells": {"Zn 3d": {"electrons_per_atom": 9.9, "centre_eV": -4.16, "lower_mark_eV": -5.7, "upper_mark_eV": -1.6}, "Al 3p": {"electrons_per_atom": 0.7, "centre_eV": -4.17, "lower_mark_eV": -6.2, "upper_mark_eV": -2.1}, "O 2p": {"electrons_per_atom": 5.2, "centre_eV": -3.07, "lower_mark_eV": -6.0, "upper_mark_eV": -0.8}}, "states_at_the_fermi_level_per_eV_per_atom": 0.14, "mean_states_per_eV_per_atom_in_ranges_from_the_fermi_level": {"−1.5 to 0 eV": 0.49, "−0.3 to 0 eV": 0.31, "0 to 0.3 eV": 0.051, "0 to 1.5 eV": 0.02}, "shares_at_the_fermi_level_percent": {"O 2p": 93, "Zn 3d": 5, "Al 3p": 1, "the rest": 2}, "states_at_the_fermi_level_per_eV_per_atom_of_its_element": {"Zn 3d": 0.15, "Al 3p": 0.002, "O 2p": 0.21}}, "ground_state": {"method": "r²SCAN", "program": "our DFT code", "energy_above_hull_meV_per_atom": 78, "magnetic_order": "ferromagnetic", "kind_of_order_is_decided_in_this_method": false}, "notes_on_the_results": {"notes": ["Within 1.5 eV of the Fermi level the density of states, per eV and atom and averaged over about 0.1 eV, is highest (0.79) at the lower end of that range. Within 1.5 eV of the Fermi level it is lowest (0.000) at the upper end of that range.", "The remaining notes are on the crystal's structure and ground state.", "The magnetic order is undecided, since the lowest states are too close to rank with confidence.", "The ground state's Fermi level lies about 0.8 eV below a gap of about 4.3 eV, with 2 holes between them for every 67 atoms. The crystal's carriers and moments are those of holes in its anions' p bands. A functional without exact exchange spreads such holes too far, and so can a hybrid on the same symmetric structure. A real crystal would probably trap them, on single anions or in bonds between two, and not be a magnetic metal."]}, "run_times": {"this_property": ["Our DFT code, r²SCAN single point with density of states (67 atoms, 147 k-points, 588-point k-mesh for the density of states, spin-polarised): 21 min on 16 vCPUs (AMD EPYC)."]}}